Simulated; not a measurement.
{"material": "amorphous Si₀.₆Ti₀.₄O₂ on 4H-SiC", "family": "amorphous insulators on GaN and silicon carbide", "design": {"channel": "4H-SiC", "host": "Si", "guest": "Ti", "share": 0.4, "nitrogen": 0}, "what": "band alignment of amorphous Si₀.₆Ti₀.₄O₂ on 4H-SiC(0001)", "method": "The line-up is the mean of 10 stacks in r²SCAN, and the insulator's edges are the median of 6 vibrating cells in dielectric-dependent PBE0. All were quenched with the learned potential PET-MAD. The channel's edges are HSE06's, with spin–orbit coupling. The code is our DFT code, but for the channel's lattice and spin–orbit shift and the permittivity, which are VASP's. The interfaces are abrupt, with no interlayer. A stack has a gap if r²SCAN gives it over 0.3 eV at its one k-point. The others are averaged in, and the barriers are unsound if they are the majority. The optical permittivity is from r²SCAN in VASP.", "check_against_measurements": {"summary": "Barriers for holes were compared with 18 photoemission values from three groups, mostly of simple oxides on GaN. A change of insulator within one group's values was 0.63 eV off, against 1.03 eV for predicting no change, but among the metal oxides alone it was hardly better than predicting no change. Barriers for electrons failed the same check (1.6 eV off, no better than no change), and oxynitrides, the interface's own dipole and the other properties are unchecked.", "properties": {"barrier for holes": {"bar": "missed, with an error in a change of 0.63 eV, where 0.5 was allowed and predicting no change gives 1.03", "least_change_taken_as_resolved": "0.65 eV"}}, "failed": {"barrier for electrons": "an error in a change of 1.63 eV, against a bar of 0.50 and 1.60 for predicting no change"}}, "known_limit": "Against 12 measured cases on GaN and SiC, ten of this method's conduction edges were within about 0.8 eV, as often high as low. MgO's was about 3 eV too low, and that of an oxide of Al and Ti 1.5 eV too high. So a change in the barrier for electrons between insulators was no better than predicting none.", "caveats": ["By our own rule, a cell is partly crystallised if its cations' strongest Bragg peak is over half a perfect crystal's. Glassy ones have 0.15 to 0.4 of it, and some lie between.", "The hybrid's gaps of these glasses can miss those of real films by about 2 eV either way. Silica's is 9.9 eV against a measured 8.9 (Afanas'ev and Stesmans, 2000), and MgO's barriers on GaN are 2.3 eV for holes and 0.1 for electrons, against a measured 1.2 and 2.8 (Supardan and colleagues, 2019)."], "against_photoemission": "This very pair wasn't compared. In the check's SiO₂ on 4H-SiC, the insulator's conduction edge over the channel's valence edge is 0.13 eV above one group's measured value, and the barrier for holes is 0.88 eV above one group's measured value. This design may miss by another amount.", "percent_of_stacks_with_a_gap": 100.0, "channel_gap_ev": 3.137, "values": {"electron_barrier_ev": 1.088, "hole_barrier_ev": 2.84, "insulator_gap_ev": 7.065, "density_g_cm3": 2.41, "optical_permittivity": 2.713}, "standard_errors_of_sampling": {"electron_barrier_ev": 0.161, "hole_barrier_ev": 0.144, "insulator_gap_ev": 0.248, "density_g_cm3": 0.04, "optical_permittivity": 0.055}, "partly_crystallised_but_counted_with_the_rest": {"stacks": "0 of 10", "cells_of_the_glass": "0 of 6"}, "definitions": "The barrier for holes is the channel's valence edge less the insulator's, and that for electrons is the insulator's conduction edge less the channel's. By our own rule, the glass's valence edge passes over one filled level for every 20 anions, which in oxides usually puts it 0.2 to 0.7 eV under the highest, and with nitrogen can put it further. Its conduction edge passes over up to as many empty levels that are spread over fewer than ten atoms.", "run_times": ["r²SCAN and HSE06 on the channel's crystal in our DFT code (8 atoms): 8 s on 16 vCPUs (Intel Xeon).", "melt, quench and vibrations of the glass with PET-MAD, 6 runs (111 atoms): 844 to 1,694 s each on 4 vCPUs (AMD EPYC, Intel Xeon).", "r²SCAN relaxation of the glass in our DFT code, 6 runs (111 atoms): 128 to 650 s each on 16 vCPUs (AMD EPYC).", "levels of the glass in our DFT code, once with HSE06 and twice with dielectric-dependent PBE0, 6 runs (111 atoms): 292 to 588 s each on 16 vCPUs (AMD EPYC, Intel Xeon).", "melt and quench of the insulator on the channel with PET-MAD, 10 runs (285 atoms): 704 to 1,877 s each on 16 vCPUs (AMD EPYC, Intel Xeon).", "r²SCAN relaxation of the stack in our DFT code, 10 runs (381 atoms): 208 to 591 s each on 16 vCPUs (AMD EPYC, Intel Xeon)."]}